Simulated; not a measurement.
{"formula": "SeCl4", "space_group": "C2/c", "property": "a calculation that gave no result", "of": "relaxed structure and ground state", "method": {"name": "HSE06", "program": "VASP 6.6.1", "in_general": "The crystal is relaxed with density functional theory in VASP, a plane-wave PAW code, using HSE06, a hybrid functional with a quarter of exact exchange at short range, with spin. DFT starts from a learned potential's guess (PET-MAD or PET-OMat) where that lies near the starting structure, and from the starting structure too where the guess goes far. A few collinear magnetic orders are tried wherever a moment survives, and the relaxation keeps the starting symmetry unless such an order lowers it. All this is at 0 K, for perfectly ordered crystals, without zero-point energy, spin–orbit coupling, a Hubbard U or long-range dispersion forces. VASP gives the energies, forces and stresses, and our own optimiser moves the atoms and the cell, with the stress corrected for the finite cutoff."}, "notes": ["Its times may leave out other runs that it had begun."], "structure": {"relaxed_in": null, "starting_structure": "a measured one from the Crystallography Open Database", "before_relaxation": {"space_group": "C2/c", "cell": {"a": 16.548, "b": 9.81, "c": 15.029, "beta": 116.95}, "sites": [["Se", "8f", 0.0031, 0.2327, 0.3896], ["Se", "8f", 0.1404, 0.4714, 0.8175], ["Cl", "8f", 0.0012, 0.486, 0.8734], ["Cl", "8f", 0.0019, 0.0126, 0.3757], ["Cl", "8f", 0.1036, 0.2456, 0.0665], ["Cl", "8f", 0.114, 0.2448, 0.5376], ["Cl", "8f", 0.1299, 0.2492, 0.8092], ["Cl", "8f", 0.1309, 0.2475, 0.3143], ["Cl", "8f", 0.2363, 0.4841, 0.7573], ["Cl", "8f", 0.239, 0.4748, 0.9737]]}}, "notes_on_the_results": {"notes": ["The structure did not settle into a minimum in HSE06."]}, "run_times": {"this_calculation": ["The learned potential PET-MAD, first guess at the structure, which DFT may not use (40 atoms): 12 s on 4 vCPUs (AMD EPYC).", "VASP, r²SCAN single point (40 atoms, 9 k-points, spin-polarised, light settings): 4.5 min on 16 vCPUs (AMD EPYC).", "The learned potential PET-OMat, finite-difference Hessian to precondition DFT's relaxation, 5 runs (40 atoms): 12 to 18 s each on 4 vCPUs (AMD EPYC), summing to 73 s.", "VASP, r²SCAN relaxation (40 atoms, 9 k-points, 6 steps): 16 min on 16 vCPUs (Intel Xeon).", "VASP, r²SCAN relaxation (40 atoms, 18 k-points, 3 steps): 9.9 min on 32 vCPUs (Intel Xeon).", "VASP, HSE06 relaxation, unconverged, 2 runs (40 atoms, 26 steps): 3.0 h (1 k-point) and 9.0 h (3 k-points) on 32 vCPUs (Intel Xeon).", "VASP, HSE06 relaxation (40 atoms, 1 k-point, 17 steps): 1.8 h on 32 vCPUs (Intel Xeon).", "Together these used 453 vCPU-hours."]}}